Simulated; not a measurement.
{"formula": "RbF", "space_group": "Fm-3m", "property": "the elastic constants, and the bulk, shear and Young's moduli", "method": {"name": "small strains, starting from the crystal as relaxed in rVV10", "program": "VASP 6.6.1", "run_in": "rVV10", "as_run": ["VASP strained the relaxed crystal, in rVV10."], "in_general": "The cell is strained slightly along each independent direction, its atoms are relaxed, and the elastic constants are read from the stresses, in the ground state's own method and magnetic order. The moduli are Hill's means for a dense polycrystal at 0 K. They say how a perfect crystal gives at first, and nothing of when it yields or breaks. Our DFT code, VASP or ABINIT gives the forces and stresses, and our own scripts fit the constants to them. Outside our DFT code they also relax the atoms, and they correct VASP's stress for its cutoff."}, "notes": ["VASP strained the relaxed crystal, in rVV10."], "structure": {"cell": {"a": 5.632}, "sites": [["Rb", "4a", 0, 0, 0], ["F", "4b", 0.5, 0.5, 0.5]], "relaxed_in": "rVV10", "starting_structure": "a measured one from the Crystallography Open Database"}, "values": {"bulk_modulus_in_GPa": 32, "shear_modulus_in_GPa": 15, "Young's_modulus_in_GPa": 39}, "notes_on_the_results": {"notes": ["Elastic constants in GPa (atoms relaxed under strains of about 1%): C₁₁ = 70.3, C₁₂ = 12.9, C₄₄ = 9.7.", "A polycrystal, by Hill's mean: bulk modulus 32.0 GPa, shear modulus 15.3 GPa, Young's modulus 39.5 GPa, Poisson's ratio 0.29."]}, "run_times": {"this_calculation": ["The learned potential PET-OMat, finite-difference Hessian to precondition DFT's relaxation, 2 runs (2 atoms): 1 s each on 4 vCPUs (AMD EPYC).", "VASP, rVV10 relaxation in a fixed cell for the elastic constants, 2 runs (2 atoms, 432 k-points, 1 step): 14 to 20 s each on 16 vCPUs.", "Together these used 9.2 vCPU-minutes."]}}